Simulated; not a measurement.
{"formula": "CoSnAs", "space_group": "Pmn2_1", "property": "electric field gradients and quadrupole couplings", "method": {"name": "r²SCAN", "program": "dft", "known_error": "In our tests on 74 crystals, none a known magnet or with a U, 83 quadrupole couplings lay typically 10% from the measured ones, but small ones can be far off, and in four salts with nearly degenerate d orbitals Fe's Mössbauer splittings were mostly 1.6 to 3 times too large."}, "notes": ["The gradients are for atoms at rest. Vzz is the tensor's principal value of largest size. A coupling is the size of eQVzz/h, for the isotope's tabulated quadrupole moment Q (Stone, IAEA, INDC(NDS)-0833, 2021).", "Spin–orbit coupling is left out, which can move the gradients at and beside Sn. In our tests it moved some heavy elements' by next to nothing, and Bi's in Bi₂Se₃ by over half.", "The gradients are those of the magnetic state, whose order, uneven filling of the orbitals or slight distortion can give a site a gradient or an asymmetry that the structure's symmetry forbids. Where it makes a site's atoms differ, the largest is given. An NQR line leaves out the hyperfine field of that order, which would split it.", "The remaining notes are on the crystal's structure and ground state.", "r²SCAN puts the magnetic metals Cr, Fe and Co too low in energy beside many of their compounds, so one that has been made can seem unstable, most of all where that element is among its competing phases. r²SCAN puts grey tin, the reference for Sn, about 0.1 eV per atom too far below white tin, the metal (against the real difference in Mehl et al., arXiv:2010.07168). So a metal's formation energy can be about 0.1 eV too high for each Sn atom, as our fit to measured intermetallics also finds, with a wide scatter. That changes its energy above the hull only where elemental Sn is a competing phase.", "r²SCAN can give a metal moments that are too large, or that the real one lacks, and can choose the wrong order."], "caution": "Some of these results are doubtful; see the notes after them.", "structure": {"cell": {"a": 3.104, "b": 5.466, "c": 6.273}, "sites": [["Co", "2a", 0, 0.2093, 0], ["Sn", "2a", 0, 0.4378, 0.3634], ["As", "2a", 0, 0.056, 0.649]], "relaxed_in": "r²SCAN", "starting_structure": "a calculated one from the Alexandria database"}, "values": {"sites": {"Co": {"Vzz_1e21_V_per_m2": 7.21, "asymmetry": 0.94, "isotope": "59Co", "quadrupole_coupling_size_MHz": 73.2, "highest_NQR_line_MHz": 14.2}, "Sn": {"Vzz_1e21_V_per_m2": -17.8, "asymmetry": 0.08}, "As": {"Vzz_1e21_V_per_m2": -13.1, "asymmetry": 0.47, "Vzz_axis": "towards a neighbouring Co", "isotope": "75As", "quadrupole_coupling_size_MHz": 98.2, "highest_NQR_line_MHz": 50.9}}}, "ground_state": {"method": "r²SCAN", "program": "dft", "energy_above_hull_meV_per_atom": 86, "magnetic_order": "antiferromagnetic", "kind_of_order_is_decided_in_this_method": false}, "notes_on_the_results": {"notes": ["By Löwdin's projections, As's p orbital along the axis of Vzz holds 1.29 electrons, and the two across it 1.11 each on average. These counts move charge from anions to cations, so they compare only between sites with like neighbours, and to about 0.03 electron. In our tests an imbalance of under 0.2 electron followed the gradient poorly.", "At Co and Sn, a coarser mesh of k-points may change the gradient by up to a quarter, or by 0.04 × 10²¹ V/m² where it is small.", "Where the asymmetry is near 1, Vzz's sign and axis say little.", "The remaining notes are on the crystal's structure and ground state.", "Another structure of this formula, one from Alexandria in space group P2_1/c, lies 20 meV per atom below the crystal.", "The magnetic order is undecided, since the lowest states are too close to rank with confidence."]}, "run_times": {"this_property": ["r²SCAN single point with electric field gradients, 2 runs (6 atoms, spin-polarised): 67 s (1,600 k-points) and 2.8 min (3,762 k-points) on 16 vCPUs (AMD EPYC).", "r²SCAN single point (6 atoms, 840 k-points, spin-polarised): 45 s on 16 vCPUs (AMD EPYC).", "Together these used 75 vCPU-minutes."]}}